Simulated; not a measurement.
{"formula": "RbBiNiCl6", "space_group": "P312", "property": "refractive index and optical absorption", "method": {"name": "r²SCAN+U+rVV10 by independent particles, moved to HSE06's gap, without excitons, local fields, phonons or spin–orbit coupling", "program": "dft", "known_error": "We have no test on magnets, and in our tests on 54 other crystals with direct gaps over 1.2 eV, it missed the refractive index measured below the gap by 3% on average."}, "notes": ["In a magnet one shift for all transitions is crude, and those within an ion's own shell, which colour many such crystals, are missing. If p, d or f levels of Bi form a band edge, spin–orbit coupling mixes them, which can brighten a weak or forbidden transition, though not one that parity forbids.", "Spin–orbit coupling, which is left out, narrows the band gap by an estimated 0.15 eV, and may move the onsets by as much.", "The onsets share the error of HSE06's gap. In our tests on 44 magnetic insulators of 3d metals, HSE06 missed the measured gap, mostly an edge of absorption, by 0.7 eV on average, and was usually too wide.", "Coordinates of k are in the reciprocal axes of the conventional cell.", "The remaining notes are on the crystal's structure and ground state.", "In our tests on five chlorides and bromides, the gap in r²SCAN with a U was up to 1.5 eV too narrow.", "With spin–orbit coupling a gap in r²SCAN+U+rVV10 is usually too narrow, so it needn't be nearer the real one than the gap without.", "r²SCAN+U+rVV10 can choose the wrong magnetic order, or give one to a crystal that really has none."], "caution": "The crystal's structure or ground state is in some doubt; see the notes after the results.", "values": {"refractive_index_at_long_wavelengths": 1.82, "electronic_permittivity": 3.31, "refractive_index_at_589_nm": 1.87, "refractive_index_at_589_nm_by_polarisation": {"across c": 1.89, "along c": 1.82}, "birefringence_at_long_wavelengths": 0.056, "birefringence_at_589_nm": 0.064, "abbe_number": 25, "onset_of_direct_absorption_at_1_per_μm_eV": 4.79, "onset_above_band_gap_eV": 0.73, "onset_of_direct_absorption_at_10_per_μm_eV": 4.94, "direct_absorption_at_589_nm_per_μm": 0, "efficiency_of_an_ideal_solar_cell_0.5_μm_thick_by_direct_absorption_percent": 0.0}, "structure": {"cell": {"a": 6.677, "c": 7.093}, "sites": [["Rb", "1a", 0, 0, 0], ["Bi", "1d", "1/3", "2/3", 0.5], ["Ni", "1f", "2/3", "1/3", 0.5], ["Cl", "6l", 0.3832, 0.033, 0.7038]], "relaxed_in": "r²SCAN+U+rVV10 (U = 2.4 eV on Ni)", "starting_structure": "a calculated one from the Alexandria database"}, "ground_state": {"method": "r²SCAN+U+rVV10", "program": "dft", "energy_above_hull_meV_per_atom": 47, "magnetic_order": "ferromagnetic", "kind_of_order_is_decided_in_this_method": false}, "notes_on_the_results": {"notes": ["Every transition is moved up by 0.88 eV, which makes the least direct gap 4.08 eV, as in HSE06. The band gap in HSE06 is 4.06 eV, and without phonons nothing is absorbed between the two.", "The transition across r²SCAN+U+rVV10's least direct gap, at a point near k = (0.33, 0.06, 0.5), is forbidden or nearly so: its Kane energy 2|p|²/m is under 0.01 eV. The first transition at that point whose mean Kane energy is 1 eV or more lies 1.35 eV higher.", "Direct absorption that is under 1 per μm, but can still matter in a thick piece, begins at the least direct gap of 4.08 eV.", "The polarisations' onsets lie close together: their spread, from where one reaches 1 per μm to where all do, is 0.03 eV.", "Up to 11 eV, the mean ε₂, smoothed by 0.1 eV, has peaks of 6.5 at 5.9 eV, 5.3 at 6.8 eV and 4.4 at 7.2 eV.", "The remaining notes are on the crystal's structure and ground state.", "The magnetic order is undecided, since the lowest states are too close to rank with confidence."]}, "run_times": {"this_property": ["HSE06 single point with band energies (9 atoms, 3×3×3 k-mesh, bands at 6 k-points, spin-polarised): 66 s on 16 vCPUs (Intel Xeon).", "r²SCAN+U+rVV10 single point with independent-particle optics (9 atoms, 192 k-points, 97 bands, k·p interpolation between the k-points, spin-polarised): 61 s on 16 vCPUs (Intel Xeon).", "r²SCAN+U+rVV10 single point with independent-particle optics (9 atoms, 192 k-points, 1 k-point for the optics, 26 empty bands, spin-polarised): 49 s on 16 vCPUs (Intel Xeon).", "Together these used 47 vCPU-minutes."]}}